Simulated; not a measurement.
{"formula": "Na4BaSb2", "space_group": "R-3m", "property": "relaxed structure and formation energy", "method": {"name": "r²SCAN+rVV10", "program": "dft"}, "notes": ["A learned potential took the relaxation's first steps, and DFT finished it. No distortion of lower symmetry was looked for, except any that an order of spins or orbitals brings, so the crystal may be unstable against one.", "The values with spin–orbit coupling rest on a further run, with no atom moved. All the others leave it out.", "The hull is built from a list of measured and predicted phases of these elements, in the same method. Most of those were relaxed by a learned potential and then loosely by DFT, which in a few left the potential's cell as it was.", "A label such as Na1 counts that element's sites, in the structure's order.", "The formation energy is relative to bcc Na, bcc Ba and rhombohedral Sb.", "Our list of phases has no other structure of this formula, so none was compared.", "The gap in r²SCAN+rVV10 is typically 20 to 30% too narrow, by our tests.", "With spin–orbit coupling a gap in r²SCAN+rVV10 is usually too narrow, so it needn't be nearer the real one than the gap without."], "structure": {"cell": {"a": 5.267, "c": 27.175}, "sites": [["Na", "6c", 0, 0, 0.1376], ["Na", "6c", 0, 0, 0.418], ["Ba", "3a", 0, 0, 0], ["Sb", "6c", 0, 0, 0.2543]], "relaxed_in": "r²SCAN+rVV10", "before_relaxation": {"source": "a calculated one from the Alexandria database", "space_group": "R-3m", "cell": {"a": 5.331, "c": 27.513}, "sites": [["Na", "6c", 0, 0, 0.138], ["Na", "6c", 0, 0, 0.4188], ["Ba", "3a", 0, 0, 0], ["Sb", "6c", 0, 0, 0.2548]]}}, "values": {"formation_energy_eV_per_atom": -0.764, "energy_above_hull_meV_per_atom": 13, "cohesive_energy_eV_per_atom": 2.53, "band_gap_eV": 1.37, "gap_is_direct": false, "least_direct_gap_eV": 1.39, "density_g_per_cm3": 3.61, "volume_Å3_per_atom": 31.09, "magnetic_order": "none", "formation_energy_with_spin_orbit_eV_per_atom": -0.765, "band_gap_with_spin_orbit_eV": 1.22, "least_direct_gap_with_spin_orbit_eV": 1.22, "dimensions_of_bonding": 3, "is_polar": false, "nearest_neighbours_Å": {"Na–Sb": 3.04, "Ba–Sb": 3.72}, "neighbours": {"Na1": "4 Sb (1 at 3.17 and 3 at 3.43 Å), 6 Na (3 at 3.36 and 3 at 3.43 Å) and 1 Ba at 3.74 Å", "Na2": "3 Sb at 3.04 Å, 3 Na at 3.36 Å and 3 Ba at 3.81 Å", "Ba": "6 Sb at 3.72 Å and 8 Na (2 at 3.74 and 6 at 3.81 Å)", "Sb": "7 Na (3 at 3.04, 1 at 3.17 and 3 at 3.43 Å) and 3 Ba at 3.72 Å"}, "lowest_mixture_of_other_formulas": [{"formula": "Na3Sb", "space_group": "P6_3/mmc", "share_of_atoms": 0.571, "formation_energy_eV_per_atom": -0.56, "structure_is_from": "the Materials Project"}, {"formula": "NaBaSb", "space_group": "P-62m", "share_of_atoms": 0.429, "formation_energy_eV_per_atom": -1.067, "structure_is_by_analogy": true}], "energy_above_that_mixture_meV_per_atom": 13}, "notes_on_the_results": {"notes": ["The relaxed crystal is itself among the listed phases, one from Alexandria.", "No moments survive from a start with parallel spins.", "The band gap is indirect, from a point near k = (0.06, 0.05, 0) to Γ. At their nearest, the two edges' k-points lie 0.13 Å⁻¹ apart. The least direct gap lies at Γ. Here k is in the reciprocal axes of the conventional cell."], "on_the_method": {"known_error": "On compounds with a large volume per atom in our tests, it missed measured formation enthalpies by 0.06 eV per atom and volumes by 1.7% on average. Its competing phases and elements may have used any of our builds. Put on one zero, their energies agreed within 0.13 meV per atom in nine of ten, but about one magnetic run in fifty ended in another state."}}, "run_times": {"relaxation_and_ground_state": ["The learned potential PET-MAD, first guess at the structure, which DFT may not use (7 atoms): 13 s on 4 vCPUs (AMD EPYC).", "r²SCAN+rVV10 single point, 3 runs (7 atoms): from 5 s (196 k-points) to 8 s (32 k-points) on 4 vCPUs, summing to 21 s.", "r²SCAN+rVV10 relaxation (7 atoms, 49 k-points, 5 steps): 9 s on 4 vCPUs (Intel Xeon 6975P-C).", "r²SCAN+rVV10 single point with band energies, 4 runs (7 atoms, 49 k-points): from 7 s (bands at 15 k-points) to 15 s (bands at 35 k-points) on 4 vCPUs (Intel Xeon), summing to 40 s.", "r²SCAN+rVV10+SOC single point with band energies, 2 runs (7 atoms, 32 k-points): 12 s (bands at 9 k-points) and 16 s (with a search for the band edges over many further k-points) on 4 vCPUs (Intel Xeon 6975P-C).", "Together these used 7.4 vCPU-minutes."]}}